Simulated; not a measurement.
{"formula": "Ba2TiNbO6", "space_group": "Fm-3m", "property": "surface energy and work function", "of": {"face": "(1 1 0)", "termination": "half a plane of O, with Ba2TiNbO2 at 1.44 Å beneath it as cut"}, "method": {"name": "r²SCAN on a slab", "program": "dft", "known_error": "In our r²SCAN tests, work functions were 0.2 eV too low on average and up to 0.7 (37 faces of 16 crystals), and five elements' mean surface energies within 21% of measurement; compounds' are untested."}, "notes": ["The surface stress is rough: in our test on one face of a metal, it went from 0.8 to 1.9 N/m with the mesh and the thickness.", "The cut leaves half of one plane on each side, and a face that ends in a whole plane can have very different values.", "The cut breaks 25.9 Ba–O (2.86 Å) and 8.6 Ti–O (2.02 Å) bonds per nm², for the two new faces together.", "The slab's atoms weren't shaken in DFT, so any distortion that orders the orbitals at the face may have been missed. In our tests with a U on six faces whose ions have a choice of orbitals, shaking lowered two surface energies, by 12 and 23%.", "The slab is bare and stoichiometric. A learned potential (PET-OMat) chose its cut and starting positions, from which r²SCAN relaxed it. A reconstruction may have been missed, and no other thickness was tried."], "caution": "Some of these results are doubtful; see the notes after them.", "structure": {"cell": {"a": 8.097}, "sites": [["Ba", "8c", 0.25, 0.25, 0.25], ["Ti", "4a", 0, 0, 0], ["Nb", "4b", 0.5, 0.5, 0.5], ["O", "24e", 0.2493, 0, 0]], "relaxed_in": "r²SCAN", "starting_structure": "a calculated one from the Alexandria database", "slab": {"atoms": 40, "thickness_A": 11.5, "surface_cell": {"a": 5.73, "b": 8.1, "gamma": 90.0}}}, "values": {"surface_energy_J_per_m2": 1.45, "work_function_eV": 3.06, "tensile_surface_stress_averaged_over_directions_N_per_m": -0.5, "outer_atoms_move_out_from_slab_middle_A": {"O": -0.12}}, "ground_state": {"method": "r²SCAN", "program": "dft", "energy_above_hull_meV_per_atom": 0, "magnetic_order": "none"}, "notes_on_the_results": {"notes": ["Those differ slightly, which adds to the error of any difference between the runs, and can by itself fail a check.", "In r²SCAN+U (U = 1.4 eV on Ti) the crystal is a metal. Here it's relaxed and cut without the U, which our slabs keep only for closed shells, or for magnets with a clear gap. The slab's d or f electrons may still have settled in other orbitals than the crystal's, which isn't checked directly."]}, "run_times": {"this_property": ["The learned potential PET-OMat, first guess at the structure, which DFT may not use (10 atoms): 9 s on 4 vCPUs (AMD EPYC).", "The learned potential PET-OMat, screening and relaxations of candidate slabs, 4 runs (at most 112 atoms): from 27 s (1 face) to 1.8 min (8 faces) on 16 vCPUs (Intel Xeon), summing to 3.6 min.", "r²SCAN relaxation in a fixed cell (30 atoms, 49 k-points, cell with vacuum, 5 steps): 2.6 min on 16 vCPUs (Intel Xeon).", "r²SCAN single point, 2 runs (30 atoms, 100 k-points, cell with vacuum): 41 s each on 16 vCPUs (AMD EPYC).", "r²SCAN single point, 2 runs (10 atoms): 51 s (1,700 k-points) and 2.5 min (1,610 k-points) on 4 vCPUs (AMD EPYC).", "r²SCAN single point, 3 runs: from 29 s (40 atoms, 70 k-points, cell with vacuum) to 65 s (60 atoms, 60 k-points, cell with vacuum) on 16 vCPUs (AMD EPYC), summing to 2.5 min.", "r²SCAN relaxation in a fixed cell, 3 runs (cell with vacuum): from 24 s (30 atoms, 49 k-points, 7 steps) to 57 s (60 atoms, 28 k-points, 7 steps) on 16 vCPUs (AMD EPYC), summing to 1.9 min.", "Together these used 3.4 vCPU-hours.", "These runs were for 4 cuts of its faces together."]}}